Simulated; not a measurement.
{"formula": "Rb2V3O8", "space_group": "P4bm", "property": "Raman spectrum", "method": {"name": "harmonic modes at Γ, from force constants by displacements in r²SCAN+U, and Born charges and Raman tensors by perturbation theory in PBEsol, with Placzek's formula for a powder's areas at 532 nm and 300 K, off resonance", "program": "The DFT code, with our own scripts for the modes, their symmetries and their areas", "known_error": "In our tests on 11 magnets with a gap, ten of them with a U, half of 62 measured Raman lines were met within 1.2%, and nine in ten within 3.8%."}, "notes": ["Strongest means of largest area. Widths aren't calculated, and a narrow line may stand taller.", "At third order the DFT code takes a magnet only in a GGA without a U, whose gap is usually far too narrow, and the response may then be several times too large. So the lines' areas, the permittivity and any longitudinal frequency are unsettled, and nothing that rests on them counts as a value.", "Only a few kinds of bond are examined in naming a mode's motion, so it may also stretch others.", "Scattering by magnons is left out.", "The remaining notes are on the crystal's structure and ground state.", "r²SCAN+U can choose the wrong magnetic order, or give one to a crystal that really has none.", "A U can give moments to a compound with one d electron that really has none, as it does the metal SrVO₃, and VO₂, whose ions really pair."], "caution": "Some of these results are doubtful; see the notes after them.", "structure": {"cell": {"a": 8.898, "c": 5.614}, "sites": [["Rb", "4c", 0.1698, 0.6698, 0], ["V", "2a", 0, 0, 0.4695], ["V", "4c", 0.3664, 0.8664, 0.4749], ["O", "2a", 0, 0, 0.7546], ["O", "2b", 0.5, 0, 0.3594], ["O", "4c", 0.3703, 0.8703, 0.7655], ["O", "8d", 0.085, 0.1929, 0.3672]], "relaxed_in": "r²SCAN+U (U = 1 eV on V)", "starting_structure": "a calculated one from the Materials Project"}, "values": {"lines_allowed_by_symmetry": 47, "strongest_line_cm-1": null, "strongest_line_percent_of_area": null, "strongest_line_efficiency_1e-9_per_cm_per_sr": null, "total_efficiency_1e-9_per_cm_per_sr": null, "lines": [{"frequency_cm-1": 35, "symmetry": "B1", "area_percent_of_strongest": null, "kinetic_energy_and_motion": "Rb 99%"}, {"frequency_cm-1": 41, "symmetry": "E", "area_percent_of_strongest": null, "kinetic_energy_and_motion": "Rb 67%, O 20%"}, {"frequency_cm-1": 70, "symmetry": "E", "area_percent_of_strongest": null, "kinetic_energy_and_motion": "Rb 75%, O 16%"}, {"frequency_cm-1": 74, "symmetry": "A1", "area_percent_of_strongest": null, "kinetic_energy_and_motion": "Rb 74%, O 19%"}, {"frequency_cm-1": 82, "symmetry": "B2", "area_percent_of_strongest": null, "kinetic_energy_and_motion": "Rb 100%"}, {"frequency_cm-1": 90, "symmetry": "E", "area_percent_of_strongest": null, "kinetic_energy_and_motion": "Rb 47%, O 37%, V 16%"}, {"frequency_cm-1": 98, "symmetry": "A1", "area_percent_of_strongest": null, "kinetic_energy_and_motion": "Rb 64%, O 19%, V 17%"}, {"frequency_cm-1": 99, "symmetry": "B2", "area_percent_of_strongest": null, "kinetic_energy_and_motion": "V 37%, O 34%, Rb 29%"}, {"frequency_cm-1": 99, "symmetry": "E", "area_percent_of_strongest": null, "kinetic_energy_and_motion": "Rb 46%, O 34%, V 20%"}, {"frequency_cm-1": 111, "symmetry": "B2", "area_percent_of_strongest": null, "kinetic_energy_and_motion": "Rb 69%, O 16%, V 15%"}, {"frequency_cm-1": 111, "symmetry": "B1", "area_percent_of_strongest": null, "kinetic_energy_and_motion": "O 73%, V 26%"}, {"frequency_cm-1": 119, "symmetry": "E", "area_percent_of_strongest": null, "kinetic_energy_and_motion": "O 50%, V 32%, Rb 18%"}, {"frequency_cm-1": 127, "symmetry": "E", "area_percent_of_strongest": null, "kinetic_energy_and_motion": "O 74%, V 22%"}, {"frequency_cm-1": 156, "symmetry": "A1", "area_percent_of_strongest": null, "kinetic_energy_and_motion": "O 53%, V 26%, Rb 21%"}, {"frequency_cm-1": 173, "symmetry": "B2", "area_percent_of_strongest": null, "kinetic_energy_and_motion": "O 78%, V 19%"}, {"frequency_cm-1": 178, "symmetry": "E", "area_percent_of_strongest": null, "kinetic_energy_and_motion": "O 80%, V 16%"}, {"frequency_cm-1": 189, "symmetry": "A1", "area_percent_of_strongest": null, "kinetic_energy_and_motion": "O 64%, V 34%"}, {"frequency_cm-1": 190, "symmetry": "E", "area_percent_of_strongest": null, "kinetic_energy_and_motion": "O 73%, V 27%"}, {"frequency_cm-1": 231, "symmetry": "E", "area_percent_of_strongest": null, "kinetic_energy_and_motion": "O 89%"}, {"frequency_cm-1": 234, "symmetry": "A1", "area_percent_of_strongest": null, "kinetic_energy_and_motion": "O 73%, V 27%"}, {"frequency_cm-1": 270, "symmetry": "E", "area_percent_of_strongest": null, "kinetic_energy_and_motion": "O 84%, V 16%"}, {"frequency_cm-1": 294, "symmetry": "B1", "area_percent_of_strongest": null, "kinetic_energy_and_motion": "O 82%, V 18%"}, {"frequency_cm-1": 299, "symmetry": "E", "area_percent_of_strongest": null, "kinetic_energy_and_motion": "O 70%, V 30%"}, {"frequency_cm-1": 327, "symmetry": "B2", "area_percent_of_strongest": null, "kinetic_energy_and_motion": "O 80%, V 20%"}, {"frequency_cm-1": 340, "symmetry": "E", "area_percent_of_strongest": null, "kinetic_energy_and_motion": "O 87%"}, {"frequency_cm-1": 341, "symmetry": "B1", "area_percent_of_strongest": null, "kinetic_energy_and_motion": "O 98%"}, {"frequency_cm-1": 348, "symmetry": "B1", "area_percent_of_strongest": null, "kinetic_energy_and_motion": "O 81%, V 19%"}, {"frequency_cm-1": 354, "symmetry": "B2", "area_percent_of_strongest": null, "kinetic_energy_and_motion": "O 97%"}, {"frequency_cm-1": 355, "symmetry": "A1", "area_percent_of_strongest": null, "kinetic_energy_and_motion": "O 85%"}, {"frequency_cm-1": 360, "symmetry": "E", "area_percent_of_strongest": null, "kinetic_energy_and_motion": "O 80%, V 20%"}, {"frequency_cm-1": 369, "symmetry": "E", "area_percent_of_strongest": null, "kinetic_energy_and_motion": "O 75%, V 25%"}, {"frequency_cm-1": 425, "symmetry": "E", "area_percent_of_strongest": null, "kinetic_energy_and_motion": "V 61%, O 39%"}, {"frequency_cm-1": 426, "symmetry": "B2", "area_percent_of_strongest": null, "kinetic_energy_and_motion": "O 87%"}, {"frequency_cm-1": 452, "symmetry": "E", "area_percent_of_strongest": null, "kinetic_energy_and_motion": "O 55%, V 45%"}, {"frequency_cm-1": 455, "symmetry": "A1", "area_percent_of_strongest": null, "kinetic_energy_and_motion": "O 76%, V 24%"}, {"frequency_cm-1": 531, "symmetry": "A1", "area_percent_of_strongest": null, "kinetic_energy_and_motion": "V 50%, O 50%"}, {"frequency_cm-1": 538, "symmetry": "B2", "area_percent_of_strongest": null, "kinetic_energy_and_motion": "O 51%, V 49%"}, {"frequency_cm-1": 745, "symmetry": "E", "area_percent_of_strongest": null, "kinetic_energy_and_motion": "O 75%, V 25%; stretches V–O"}, {"frequency_cm-1": 781, "symmetry": "B1", "area_percent_of_strongest": null, "kinetic_energy_and_motion": "O 66%, V 34%; stretches V–O"}, {"frequency_cm-1": 809, "symmetry": "E", "area_percent_of_strongest": null, "kinetic_energy_and_motion": "O 66%, V 34%; stretches V–O"}, {"frequency_cm-1": 856, "symmetry": "B2", "area_percent_of_strongest": null, "kinetic_energy_and_motion": "O 80%, V 20%; stretches V–O"}, {"frequency_cm-1": 868, "symmetry": "E", "area_percent_of_strongest": null, "kinetic_energy_and_motion": "O 88%; stretches V–O"}, {"frequency_cm-1": 894, "symmetry": "A1", "area_percent_of_strongest": null, "kinetic_energy_and_motion": "O 83%, V 17%; stretches V–O"}, {"frequency_cm-1": 952, "symmetry": "E", "area_percent_of_strongest": null, "kinetic_energy_and_motion": "O 79%, V 21%; stretches V–O"}, {"frequency_cm-1": 961, "symmetry": "B2", "area_percent_of_strongest": null, "kinetic_energy_and_motion": "O 76%, V 24%; stretches V–O"}, {"frequency_cm-1": 962, "symmetry": "A1", "area_percent_of_strongest": null, "kinetic_energy_and_motion": "O 77%, V 23%; stretches V–O"}, {"frequency_cm-1": 1012, "symmetry": "A1", "area_percent_of_strongest": null, "kinetic_energy_and_motion": "O 74%, V 26%; stretches V–O"}], "optical_modes_by_where_symmetry_allows_them": {"Raman": "6B1 + 10B2", "Raman and infrared": "11A1 + 20E", "neither Raman nor infrared": "8A2"}, "mean_electronic_permittivity_in_PBEsol": null}, "ground_state": {"method": "r²SCAN+U", "program": "dft", "energy_above_hull_meV_per_atom": 0, "magnetic_order": "ferromagnetic", "kind_of_order_is_decided_in_this_method": false}, "notes_on_the_results": {"notes": ["Those differ slightly, which adds to the error of any difference between the runs, and can by itself fail a check.", "Its lines under 50 cm⁻¹ aren't counted among the strongest, in the shares or in the efficiencies. They lie close to the laser's own line, and their areas go nearly as the inverse square of an unsure frequency. As calculated, and in percent of the strongest line above 50 cm⁻¹, those areas are under 1 at 35 and under 1 at 41 cm⁻¹.", "By the unsettled areas, the line of largest area above 50 cm⁻¹, at 894 cm⁻¹ and of symmetry A1, has an efficiency of 40298 × 10⁻⁹ per cm and steradian, and 59% of the area of all the transverse lines above 50 cm⁻¹. Together, they have 68794 × 10⁻⁹ per cm and steradian.", "In the vibration at 894 cm⁻¹, with the largest move of an atom taken as 0.1 Å, the first-order changes of length include −0.02 to +0.12 Å for V–O (1.60 to 1.80 Å long, and changing most at 1.71).", "For the three strongest lines above 50 cm⁻¹ by the unsettled areas, the sites with at least 15% of the kinetic energy are: O4 (80%) and V2 (15%) in the A1 line at 894 cm⁻¹; O4 (68%) and V2 (17%) in the A1 line at 455 cm⁻¹; O4 (65%) and V2 (34%) in the B1 line at 781 cm⁻¹. An element's sites are numbered in the structure's order.", "With a least direct gap of only 0.85 eV in PBEsol, the Raman strengths are rough, and in our test a gap of 1.2 eV gave ZnO the wrong strongest line. They grow fast as a gap narrows, so any error in the gap shows in them, and a laser of 2.33 eV that is near the real gap, or above it, gives other strengths, by resonance.", "Polar modes are given at their transverse frequencies, with only the Raman area that is scattered within about 15 cm⁻¹ of those. Their longitudinal and oblique waves scatter at other frequencies, up to 1045 cm⁻¹, and are left out of the lines, the total and the shares.", "A separate calculation of its harmonic spectrum, by frozen waves, found no imaginary mode at its own wavevectors.", "The remaining notes are on the crystal's structure and ground state.", "The magnetic order is undecided, since the lowest states are too close to rank with confidence."]}, "run_times": {"this_property": ["r²SCAN+U finite-difference Γ-point phonons with their ground state (26 atoms, 45 k-points, spin-polarised): 21 min on 16 vCPUs (AMD EPYC).", "PBEsol single point (26 atoms, 24 k-points, spin-polarised): 29 s on 4 vCPUs (Intel Xeon).", "PBEsol DFPT Raman tensors and χ⁽²⁾ with their ground state (26 atoms, 36 k-points, 96-point k-mesh for the field's response in a reduced basis, spin-polarised): 18 min on 16 vCPUs (Intel Xeon).", "PBEsol single point, 3 runs (26 atoms, spin-polarised): from 53 s (24 k-points) to 2.2 min (90 k-points) on 4 vCPUs (Intel Xeon), summing to 4.4 min.", "PBEsol DFPT permittivity and Born charges with their ground state (26 atoms, 45 k-points, 96-point k-mesh for the field's response in a reduced basis, spin-polarised): 4.1 min on 16 vCPUs (Intel Xeon).", "PBEsol single point with band energies, 2 runs (26 atoms, 90 k-points, spin-polarised): 66 s (bands at 17 k-points) and 3.3 min (bands at 56 k-points) on 16 vCPUs (Intel Xeon).", "Together these used 13 vCPU-hours."]}}